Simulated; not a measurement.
{"formula": "Sb2O3", "space_group": "Pccn", "property": "electric field gradients and quadrupole couplings", "method": {"name": "r²SCAN", "program": "dft", "known_error": "In our tests on 74 crystals, 83 quadrupole couplings of various elements lay typically 10% from the measured ones, and within 25% four times in five, though small ones can be far off."}, "notes": ["The gradients are for atoms at rest. Vzz is the tensor's principal value of largest size. A coupling is the size of eQVzz/h, for the isotope's tabulated quadrupole moment Q (Stone, IAEA, INDC(NDS)-0833, 2021). A site's number counts its element's sites in the structure's order.", "Spin–orbit coupling is left out, which can move the gradients at and beside Sb. In our tests it moved some heavy elements' by next to nothing, and Bi's in Bi₂Se₃ by over half.", "The remaining notes are on the crystal's structure and ground state.", "The gap in r²SCAN is typically 20 to 30% too narrow, by our tests."], "caution": "Some of these results are doubtful; see the notes after them.", "values": {"sites": {"Sb": {"Vzz_1e21_V_per_m2": -37.8, "asymmetry": 0.36, "Vzz_axis": "at 52° to its shortest bond (to O)", "isotope": "121Sb", "quadrupole_coupling_size_MHz": 496, "highest_NQR_line_MHz": 145}, "O1": {"Vzz_1e21_V_per_m2": 7.27, "asymmetry": 0.15, "isotope": "17O", "quadrupole_coupling_size_MHz": 4.5, "highest_NQR_line_MHz": 1.34}, "O2": {"Vzz_1e21_V_per_m2": 8.47, "asymmetry": 0.92, "isotope": "17O", "quadrupole_coupling_size_MHz": 5.24, "highest_NQR_line_MHz": 1.4}}}, "structure": {"cell": {"a": 5.029, "b": 12.519, "c": 5.438}, "sites": [["Sb", "8e", 0.0465, 0.1274, 0.1786], ["O", "4c", 0.25, 0.25, 0.0247], ["O", "8e", 0.152, 0.0592, 0.8567]], "relaxed_in": "r²SCAN", "starting_structure": "a measured one from the Crystallography Open Database"}, "ground_state": {"method": "r²SCAN", "program": "dft", "energy_above_hull_meV_per_atom": 0, "magnetic_order": "none"}, "notes_on_the_results": {"notes": ["By Löwdin's projections, Sb's p orbital along the axis of Vzz holds 0.88 electrons, and the two across it 0.53 each on average. These counts move charge from anions to cations, so they compare only between sites with like neighbours, and to about 0.03 electron. In our tests such counts followed large changes of a gradient, but not always those of about 10%.", "Where the asymmetry is near 1, Vzz's sign and axis say little."]}, "run_times": {"this_property": ["r²SCAN single point with electric field gradients (20 atoms, 120 k-points): 23 s on 4 vCPUs (AMD EPYC).", "r²SCAN single point (20 atoms, 120 k-points): 30 s on 4 vCPUs (AMD EPYC).", "Together these used 3.5 vCPU-minutes."]}}